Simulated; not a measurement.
{"formula": "TmWO4Cl", "space_group": "P-1", "property": "effective masses", "method": {"name": "r²SCAN without spin–orbit coupling or phonons, as the bare bands' conductivity masses, averaged over each edge's carriers at 300 K", "program": "Our DFT code and BoltzTraP2 26.3.1", "known_error": "We have no test with 4f electrons in the core, and in our tests against HSE06 with spin–orbit coupling, r²SCAN's mean masses were 8% off for the electrons of 12 semiconductors and 13% off for the holes of nine, which were mostly too light."}, "notes": ["A carrier's mass is the harmonic mean over directions.", "The distance to the next band is the least at one k-point, among the states within 0.1 eV of the edge.", "Spin–orbit coupling on its heavy atoms can change the masses markedly.", "Real 4f levels, which are left out, can lie within the gap, and then take the place of a band edge.", "Values are capped at 50 mₑ. A heavier mass is only rough, and the interpolation's noise can make it far too light.", "Coordinates of k are in the reciprocal axes of the conventional cell.", "The remaining notes are on the crystal's structure and ground state.", "Tm is calculated as trivalent, with its 4f electrons held in the core, so their moment and levels are left out. Its PAW file is pslibrary's, regenerated with an added f projector that was set by agreement with VASP.", "Tm's empty 4f level may really lie below the conduction band, and narrow the gap.", "The gap in r²SCAN is usually too narrow, unless a real 4f level lies inside it.", "The ground state's values with spin–orbit coupling are our DFT code's without it, plus the changes that VASP finds in r²SCAN, since our DFT code can't add it with our PAW files that hold 4f electrons in the core."], "structure": {"cell": {"a": 5.904, "b": 6.513, "c": 6.859, "alpha": 73.71, "beta": 76.99, "gamma": 70.55}, "sites": [["Tm", "2i", 0.2419, 0.2024, 0.3687], ["W", "2i", 0.3817, 0.3553, 0.7646], ["O", "2i", 0.092, 0.5194, 0.6991], ["O", "2i", 0.3581, 0.2526, 0.0321], ["O", "2i", 0.4195, 0.4752, 0.3108], ["O", "2i", 0.4759, 0.1288, 0.631], ["Cl", "2i", -0.0005, 0.031, 0.7303]], "relaxed_in": "r²SCAN", "starting_structure": "a calculated one from the Materials Project"}, "values": {"electron_mass_mₑ": 1.7, "electron_masses_by_direction_mₑ": {"at 22° from [1−1−1]": 1.2, "at 23° from [1−11]": 1.8, "at 25° from a": 2.5}, "electron_density_of_states_mass_mₑ": 1.7, "effective_density_of_conduction_states_at_300_K_per_cm3": 5.6e+19, "conduction_bottom_at": "zone-boundary point k = (0, 0, 0.5)", "distance_to_the_next_conduction_band_eV": 0.32, "hole_mass_mₑ": 1.9, "hole_masses_by_direction_mₑ": {"along c": 0.67, "at 14° from a": 15, "normal to the ac plane": "over 50"}, "hole_density_of_states_mass_mₑ": 4.8, "effective_density_of_valence_states_at_300_K_per_cm3": 2.6e+20, "valence_top_at": "zone-boundary point k = (0, 0.5, 0)", "distance_to_the_next_valence_band_eV": 0.13}, "ground_state": {"method": "r²SCAN", "program": "our DFT code", "energy_above_hull_meV_per_atom": 0, "magnetic_order_without_4f_moments": "none"}, "notes_on_the_results": {"notes": ["Holes, whose edge lies at the zone-boundary point k = (0, 0.5, 0): 0.67 mₑ along c, 15.4 at 14° from a and 53 normal to the ac plane, with a harmonic mean of 1.90. Their density-of-states mass, with all bands and valleys, is 4.76 mₑ. At the edge's own wavevector, the next band lies 0.43 eV lower. Among the states within 0.1 eV of the edge, that vertical distance falls to about 0.13 eV."]}, "run_times": {"this_property": ["Our DFT code, r²SCAN single point with band energies, 5 runs (14 atoms, 48 k-points): from 9 s (bands at 122 k-points) to 15 s (bands at 320 k-points) on 16 vCPUs (AMD EPYC), summing to 61 s.", "BoltzTraP2, band interpolation and Boltzmann transport (14 atoms, 5 bands, 663 irreducible k-points): 11 s on 4 vCPUs (AMD EPYC).", "Together these used 17 vCPU-minutes."]}}